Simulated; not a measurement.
{"formula": "Zr2CI2", "space_group": "P-3m1", "property": "relaxed structure and formation energy", "method": {"name": "r²SCAN+rVV10", "program": "dft", "known_error": "On layered crystals in our tests, it missed measured formation enthalpies by 0.08 eV per atom and volumes by 1.9% on average. Its competing phases and elements may have used any of our builds. Put on one zero, their energies agreed within 0.13 meV per atom in nine of ten, but about one magnetic run in fifty ended in another state."}, "notes": ["The values with spin–orbit coupling rest on a further run, with no atom moved. All the others leave it out.", "The hull is built from a list of measured and predicted phases of these elements, in the same method. Most of those were relaxed by a learned potential and then loosely by DFT, which in a few left the potential's cell as it was.", "In our tests the cohesive energies of 22 transition metals missed by 0.4 eV per atom on average, and a compound carries its elements' errors in proportion.", "The states at the Fermi level are averaged over about 0.1 eV.", "Our list of phases has no other structure of this formula, so none was compared."], "values": {"formation_energy_eV_per_atom": -1.071, "energy_above_hull_meV_per_atom": 0, "cohesive_energy_eV_per_atom": 5.59, "band_gap_eV": 0.0, "states_at_fermi_level_per_eV_per_atom": 0.15, "unenhanced_sommerfeld_coefficient_mJ_per_K2_per_mol_of_atoms": 0.35, "density_g_per_cm3": 6.49, "volume_Å3_per_atom": 22.92, "magnetic_order": "none", "formation_energy_with_spin_orbit_eV_per_atom": -1.061, "band_gap_with_spin_orbit_eV": 0.0, "states_at_fermi_level_with_spin_orbit_per_eV_per_atom": 0.15, "dimensions_of_bonding": 2, "is_polar": false, "nearest_neighbours_Å": {"Zr–C": 2.38, "Zr–I": 2.98}, "neighbours": {"Zr": "3 C at 2.38 Å, 3 I at 2.98 Å and 3 Zr at 3.10 Å [ZrC₃I₃ octahedron, angles 75 to 99°]", "C": "6 Zr at 2.38 Å", "I": "3 Zr at 2.98 Å"}, "lowest_mixture_of_other_formulas": [{"formula": "Zr6CI14", "space_group": "Cmce", "share_of_atoms": 0.6, "formation_energy_eV_per_atom": -1.147, "structure_is_from": "the Materials Project"}, {"formula": "Zr6C5", "space_group": "C2/m", "share_of_atoms": 0.209, "formation_energy_eV_per_atom": -1.0, "structure_is_from": "Alexandria"}, {"formula": "Zr3C2", "space_group": "Fddd", "share_of_atoms": 0.191, "formation_energy_eV_per_atom": -0.904, "structure_is_from": "OQMD"}], "energy_above_that_mixture_meV_per_atom": -1}, "structure": {"cell": {"a": 3.623, "c": 10.083}, "sites": [["Zr", "2d", "1/3", "2/3", 0.1136], ["C", "1a", 0, 0, 0], ["I", "2d", "1/3", "2/3", 0.6762]], "relaxed_in": "r²SCAN+rVV10", "before_relaxation": {"source": "a calculated one from the Alexandria database", "space_group": "P-3m1", "cell": {"a": 3.637, "c": 10.989}, "sites": [["Zr", "2d", "1/3", "2/3", 0.105], ["C", "1a", 0, 0, 0], ["I", "2d", "1/3", "2/3", 0.7006]]}}, "notes_on_the_results": {"notes": ["DFT reaches this structure both by itself and after a learned potential has taken the relaxation's first steps. No distortion of lower symmetry was looked for, except any that an order of spins or orbitals brings, so the crystal may be unstable against one.", "Through its 3 C and 3 I, Zr shares edges with 9 Zr, and corners with 3 Zr (Zr–C–Zr 180°).", "The strongest bonds, judged by their lengths, form layers, and the shortest contact between those is I–I at 4.12 Å.", "The formation energy is relative to ω-Zr (lower in r²SCAN+rVV10 than its usual form), graphite and solid I₂.", "No lower state came from starting with parallel or opposed spins.", "It has no gap, as the valence and conduction bands overlap, by at least 0.61 eV.", "With spin–orbit coupling it has no gap, as the valence and conduction bands overlap by at least 0.59 eV. Without it there is none, as they overlap by at least 0.61 eV. The two overlaps come from different k-points, so a change in them needn't all be the coupling's."]}, "run_times": {"relaxation_and_ground_state": ["The learned potential PET-MAD, first guess at the structure, which DFT may not use (5 atoms): 13 s on 4 vCPUs (Intel Xeon).", "r²SCAN+rVV10 single point, 6 runs (5 atoms): from 9 s (400 k-points, light settings) to 19 s (400 k-points, spin-polarised, light settings) on 4 vCPUs (Intel Xeon), summing to 83 s.", "r²SCAN+rVV10 single point, 4 runs (10 atoms, 200 k-points, spin-polarised, light settings): 7 to 15 s each on 16 vCPUs (Intel Xeon), summing to 48 s.", "r²SCAN+rVV10 relaxation, 3 runs (5 atoms): from 9 s (144 k-points, 2 steps) to 33 s (400 k-points, 6 steps) on 4 vCPUs (Intel Xeon), summing to 55 s.", "r²SCAN+rVV10 relaxation (5 atoms, 960 k-points, 6 steps): 11 s on 16 vCPUs (Intel Xeon).", "r²SCAN+rVV10 single point with band energies, 2 runs (5 atoms, 484 k-points): 9 s (bands at 8 k-points) and 16 s (bands at 202 k-points) on 4 vCPUs (Intel Xeon).", "r²SCAN+rVV10 single point with band energies (5 atoms, 484 k-points, bands at 711 k-points): 6 s on 16 vCPUs (AMD EPYC).", "r²SCAN+rVV10 single point with density of states (5 atoms, 192 k-points, 1,536-point k-mesh for the density of states): 12 s on 4 vCPUs (Intel Xeon).", "r²SCAN+rVV10+SOC single point with density of states (5 atoms, 192 k-points, 1,536-point k-mesh for the density of states): 65 s on 16 vCPUs (Intel Xeon).", "r²SCAN+rVV10+SOC single point with band energies (5 atoms, 192 k-points, bands at 11 k-points): 19 s on 4 vCPUs (Intel Xeon).", "Together these used 48 vCPU-minutes."]}}